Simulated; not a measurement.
{"formula": "KAc2NbO6", "space_group": "C2/m", "property": "spin–orbit splittings at the band edges", "method": {"name": "r²SCAN with spin–orbit coupling", "program": "dft", "known_error": "In our tests on 11 semiconductors with no atom heavier than tellurium, r²SCAN's split-off energies were typically 5% under the measured ones (in Carrier and Wei, arXiv:cond-mat/0403409), while its gaps are usually too narrow, and its spin splittings have had only one test against measurement (Sakano et al., arXiv:1205.3005)."}, "notes": ["The bands, and so the gap, were made self-consistent with spin–orbit coupling, with no atom moved.", "The crystal has an inversion, which with time reversal keeps every level twofold, so no band's spins are split.", "Coordinates of k are in the reciprocal axes of the conventional cell.", "The remaining notes are on the crystal's structure and ground state.", "In a wide-gap oxide of Ti, V, Nb, Ta, Mo or W, the gap in r²SCAN is typically 0 to 15% below the measured edge of absorption, by our tests."], "values": {"r²SCAN_gap_without_the_coupling_eV": 4.18, "r²SCAN_gap_with_the_coupling_eV": 4.14, "valence_top_at": "zone-boundary point k = (0.5, 0.5, −0.5)", "conduction_bottom_at": "zone-boundary point k = (1, 0, −0.5)", "valence_spin_splitting_meV": 0, "valence_spin_splitting_coefficient_α_eV_Å": 0, "conduction_spin_splitting_meV": 0, "conduction_spin_splitting_coefficient_α_eV_Å": 0}, "structure": {"cell": {"a": 13.064, "b": 5.929, "c": 9.123, "beta": 106.23}, "sites": [["K", "4i", 0.1147, 0, 0.4866], ["Ac", "4i", 0.1307, 0, 0.9267], ["Ac", "4i", 0.4091, 0, 0.7873], ["Nb", "4i", 0.3405, 0, 0.2981], ["O", "4g", 0, 0.2536, 0], ["O", "4i", 0.3184, 0, 0.488], ["O", "8j", 0.051, 0.2744, 0.7019], ["O", "8j", 0.2396, 0.2259, 0.1722]], "relaxed_in": "r²SCAN", "starting_structure": "a guess, made by putting other elements into another crystal's structure, and relaxing or resizing it with learned potentials"}, "ground_state": {"method": "r²SCAN", "program": "dft", "energy_above_hull_meV_per_atom": 0, "magnetic_order": "none"}, "notes_on_the_results": {"notes": ["Without the coupling, neither edge is a threefold level that lies clear of the other bands, so no split-off energy is given."]}, "run_times": {"this_property": ["r²SCAN+SOC single point with band energies (20 atoms, 30 k-points, with a search for the band edges over many further k-points): 17 min on 16 vCPUs (Intel Xeon)."]}}